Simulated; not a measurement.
{"formula": "MgCd7Te8", "space_group": "F-43m", "property": "dielectric response", "method": {"name": "r²SCAN perturbation theory for the field, and r²SCAN+rVV10 finite displacements for the vibrations, at 0 K", "program": "dft", "known_error": "In our tests against measurements, in r²SCAN, electronic permittivities of main-group and closed-shell compounds were typically 4% too high (65 crystals), and static ones under 20 were 4% off (85, mostly measured at room temperature)."}, "notes": ["In our tests on crystals that have gaps under 1.5 eV and no Pb or Bi, the electronic permittivity was up to 40% off.", "The indices and the reflectance, at normal incidence, hold well below the gap and above the vibrations, and the polarisability is by Clausius and Mossotti's relation.", "Tensors have x along a and y in the plane of a and b, and a Born tensor is that of the atom at its site's listed position, with a row for each direction of the field. An element's sites are numbered in the structure's order.", "The listed frequencies are harmonic, at Γ and transverse, with each degenerate set given once. Stability away from Γ wasn't calculated.", "The static permittivity is for a cell that keeps its shape, so it leaves out any part from a piezoelectric strain.", "The values leave out spin–orbit coupling.", "The remaining notes are on the crystal's structure and ground state.", "The gap in r²SCAN+rVV10 is typically 20 to 30% too narrow, by our tests.", "With spin–orbit coupling a gap in r²SCAN+rVV10 is usually too narrow, so it needn't be nearer the real one than the gap without."], "caution": "Some of these results are doubtful; see the notes after them.", "values": {"static_permittivity": 9.94, "electronic_permittivity": 7.08, "ionic_permittivity": 2.87, "refractive_index": 2.66, "principal_refractive_indices": [2.66, 2.66, 2.66], "birefringence": 0.0, "reflectance_below_the_gap": 0.206, "electronic_polarisability_Å3_per_formula_unit": 88.1, "static_permittivity_tensor": [[9.94, 0, 0], [0, 9.94, 0], [0, 0, 9.94]], "electronic_permittivity_tensor": [[7.08, 0, 0], [0, 7.08, 0], [0, 0, 7.08]], "born_charges_e": [{"site": "Mg", "mean": 1.93}, {"site": "Cd1", "mean": 2.19}, {"site": "Cd2", "mean": 2.2, "tensor": [[2.26, 0, 0], [0, 2.18, -0.07], [0, -0.07, 2.18]]}, {"site": "Te1", "mean": -2.13, "tensor": [[-2.13, 0.05, 0.05], [0.05, -2.13, 0.05], [0.05, 0.05, -2.13]]}, {"site": "Te2", "mean": -2.21}], "infrared_active_frequencies_cm-1": [28, 39, 111, 133, 141, 146, 148, 251], "permittivity_that_each_adds": [0.01, 0.06, 0.01, 0.12, 2.4, 0.0, 0.0, 0.27], "other_optical_frequencies_cm-1": [27, 27, 33, 106, 128, 130, 143, 144, 145, 148], "highest_polar_longitudinal_frequency_cm-1": 256}, "structure": {"cell": {"a": 13.013}, "sites": [["Mg", "4a", 0, 0, 0], ["Cd", "4b", 0.5, 0.5, 0.5], ["Cd", "24g", 0.0007, 0.25, 0.25], ["Te", "16e", 0.1236, 0.1236, 0.1236], ["Te", "16e", 0.625, 0.625, 0.625]], "relaxed_in": "r²SCAN+rVV10", "starting_structure": "an ordered model of a disordered alloy, made by putting other elements into a structure from the Materials Project or the Crystallography Open Database and relaxing it with the learned potential PET-OMat"}, "ground_state": {"method": "r²SCAN+rVV10", "program": "dft", "energy_above_hull_meV_per_atom": 1, "magnetic_order": "none"}, "notes_on_the_results": {"notes": ["The least direct gap is only 1.37 eV in r²SCAN, whose gaps are usually too narrow, so the electronic permittivity and the figures that follow from it may be too large. In our tests r²SCAN's ε∞ was 7% above measurement in GaAs, but 29% in Cu₂O, whose band edge has d states.", "Of the 2.87 that the ions add to the mean permittivity, 2.40 comes from the vibration at 141 cm⁻¹ (kinetic energy 51% Cd and 49% Te) and 0.27 from that at 251 cm⁻¹ (89% Mg and 10% Te). The lowest vibration that adds 0.1 or more is at 133 cm⁻¹ (84% Cd and 16% Te), and adds 0.12. The polar vibrations' mean frequency, weighted by what each adds and taken over inverse squares, is 145 cm⁻¹. That leaves out those under 133 cm⁻¹, which together add only 0.08.", "The lowest optical vibration's kinetic energy is 53% Cd and 47% Te, and the highest one's 89% Mg and 10% Te.", "The remaining notes are on the crystal's structure and ground state.", "The ground state's band edges weren't searched for again with spin–orbit coupling, so its gap with that may be too wide."]}, "run_times": {"this_property": ["r²SCAN+rVV10 finite-difference Γ-point phonons with their ground state (16 atoms, 4×4×4 k-mesh): 10 min on 4 vCPUs (Intel Xeon 6975P-C).", "r²SCAN DFPT permittivity and Born charges with their ground state (16 atoms, 4×4×4 k-mesh, 4×4×4 k-mesh for the density and further k-points of its own for the field's response): 8.3 min on 4 vCPUs (Intel Xeon Platinum 8375C).", "Together these used 73 vCPU-minutes."]}}